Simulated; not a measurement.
{"formula": "Ba6PdAgAu2", "space_group": "R3", "property": "electric field gradients and quadrupole couplings", "method": {"name": "r²SCAN", "program": "our DFT code", "known_error": "These runs use's own PAW data, which differ from the ground state's."}, "notes": ["The gradients are for atoms at rest. Vzz is the tensor's principal value of largest size. A coupling is the size of eQVzz/h, for the isotope's tabulated quadrupole moment Q (Stone, IAEA, INDC(NDS)-0833, 2021). A site's number counts its element's sites in the structure's order.", "Spin–orbit coupling is left out, which can move the gradients at and beside Au. In our tests it moved some heavy elements' by next to nothing, and Bi's in Bi₂Se₃ by over half."], "caution": "Some of these results are doubtful; see the notes after them.", "values": {"sites": {"Ba1": {"Vzz_1e21_V_per_m2": 5.98, "asymmetry": 0.76, "isotope": "137Ba", "quadrupole_coupling_size_MHz": 34.1, "highest_NQR_line_MHz": 18.6}, "Ba2": {"Vzz_1e21_V_per_m2": 5.4, "asymmetry": 0.55, "isotope": "137Ba", "quadrupole_coupling_size_MHz": 30.8, "highest_NQR_line_MHz": 16.1}, "Pd": {"Vzz_1e21_V_per_m2": -0.46, "asymmetry": 0.0, "isotope": "105Pd", "quadrupole_coupling_size_MHz": 7.38, "highest_NQR_line_MHz": 2.21}, "Ag": {"Vzz_1e21_V_per_m2": -0.57, "asymmetry": 0.0}, "Au1": {"Vzz_1e21_V_per_m2": -2.87, "asymmetry": 0.0, "Vzz_axis": "along c", "isotope": "197Au", "quadrupole_coupling_size_MHz": 38.0, "highest_NQR_line_MHz": 19.0}, "Au2": {"Vzz_1e21_V_per_m2": 2.04, "asymmetry": 0.0, "Vzz_axis": "along c", "isotope": "197Au", "quadrupole_coupling_size_MHz": 26.9, "highest_NQR_line_MHz": 13.5}}}, "structure": {"cell": {"a": 8.14, "c": 22.916}, "sites": [["Ba", "9b", 0.0038, 0.3287, 0], ["Ba", "9b", 0.0061, 0.6892, 0.8383], ["Pd", "3a", 0, 0, 0.9224], ["Ag", "3a", 0, 0, 0.4222], ["Au", "3a", 0, 0, 0.2516], ["Au", "3a", 0, 0, 0.7463]], "relaxed_in": "r²SCAN", "starting_structure": "a calculated one from the Alexandria database"}, "ground_state": {"method": "r²SCAN", "program": "our DFT code", "energy_above_hull_meV_per_atom": 35, "magnetic_order": "none"}, "notes_on_the_results": {"notes": ["By Löwdin's projections in our DFT code, Au1's d orbitals hold 9.71 electrons, and dxy + dx²−y² − (dxz + dyz)/2 − dz² is 0.00, with z along the axis of Vzz; Au2's d orbitals hold 9.71 electrons, and dxy + dx²−y² − (dxz + dyz)/2 − dz² is 0.00, with z along the axis of Vzz. These counts move charge from anions to cations, so they compare only between sites with like neighbours, and to about 0.03 electron. A positive imbalance makes Vzz more positive, but uneven p orbitals, which aren't counted, often outweigh it.", "The gradient at Pd is what is left of large parts that cancel. In our repeats of gradients over 0.3 × 10²¹ V/m² that passed our other checks, our DFT code's and VASP's sizes differed by over a quarter at 3 of 36 sites of Pd.", "The gradient at Au1 and Au2 is less sure than the known error says. Those of linear gold(I) were 11 to 38% too small, and those of square-planar gold(III) up to 1.9 mm/s off, most of all where the measured one is near zero.", "At Ba1, Ba2, Pd and Ag, a coarser mesh of k-points may change the gradient by up to a quarter, or by 0.04 × 10²¹ V/m² where it is small."]}, "run_times": {"this_property": ["Our DFT code, r²SCAN single point with electric field gradients (10 atoms, 10×10×10 k-mesh): 2.1 min on 16 vCPUs (Intel Xeon).", "Our DFT code, r²SCAN single point with electric field gradients on a coarser k-mesh as a check (10 atoms, 448 k-points): 2.5 min on 4 vCPUs (Intel Xeon).", "Our DFT code, r²SCAN single point (10 atoms, 6×6×6 k-mesh): 25 s on 16 vCPUs (AMD EPYC).", "Together these used 51 vCPU-minutes."]}}